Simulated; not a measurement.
{"formula": "ScTiGe", "space_group": "I4/mmm", "property": "orbital make-up of the electronic states", "method": {"name": "r²SCAN, with Löwdin's projections of the states", "program": "our DFT code", "known_error": "In our tests on 61 crystals, our DFT code and VASP agreed within 0.05 eV on a centre and 1 point on a share nine times in ten, but another choice of orbitals often changes a share by 10 to 60% of itself, and typically moves a centre by 0.1 eV, or by 0.3 for an early metal's d and 0.7 for a metal's p."}, "notes": ["Our DFT code projects the states on free atoms' orbitals, made orthogonal by Löwdin's method, and our own script averages over energy, so counts and shares are approximate.", "A shell's centre is the mean energy of the middle 80% of its filled states, over all its element's atoms, and its marks are the means around their 10% and 90% points. Its count includes its share of the bonds, so a formally empty shell has one too.", "Energies are from the Fermi level, and states are counted down to −17 eV. A shell may have gaps between its marks, so its centre is a mean and needn't be a level. Weight in a distant band can pull a mark far out, and the centre too.", "Densities of states are of both spins, and are converged to about 5%, except beside narrow peaks and in dips. Those at the Fermi level are averaged over about 0.1 eV, so beside a steep edge they take in its tail.", "The rest of the states lies in shells that aren't named, such as most elements' outer s, or in no orbital, as between the atoms. Most metals' empty p shells aren't projected on, so their neighbours' counts and shares take in part of that weight.", "The d shell of Sc is wide enough to take in part of the neighbours' states, so its weight in the filled states and at the Fermi level can be too high.", "The remaining notes are on the crystal's structure and ground state.", "r²SCAN can give a metal moments that are too large, or that the real one lacks, and can choose the wrong order."], "caution": "The crystal's structure or ground state is in some doubt; see the notes after the results.", "values": {"filled_shells": {"Sc 3d": {"electrons_per_atom": 1.8, "centre_eV": -1.63, "lower_mark_eV": -5.3, "upper_mark_eV": -0.2}, "Ti 3d": {"electrons_per_atom": 2.9, "centre_eV": -1.59, "lower_mark_eV": -3.9, "upper_mark_eV": -0.4}, "Ge 4s": {"electrons_per_atom": 1.4, "centre_eV": -8.81, "lower_mark_eV": -9.6, "upper_mark_eV": -6.7}, "Ge 4p": {"electrons_per_atom": 3.4, "centre_eV": -2.59, "lower_mark_eV": -4.2, "upper_mark_eV": -1.2}}, "states_at_the_fermi_level_per_eV_per_atom": 0.52, "mean_states_per_eV_per_atom_in_ranges_from_the_fermi_level": {"−1.5 to 0 eV": 0.67, "−0.3 to 0 eV": 0.6, "0 to 0.3 eV": 0.62, "0 to 1.5 eV": 0.74}, "shares_at_the_fermi_level_percent": {"Sc 3d": 44, "Ti 3d": 43, "Ge 4p": 7, "the rest": 6}, "states_at_the_fermi_level_per_eV_per_atom_of_its_element": {"Sc 3d": 0.68, "Ti 3d": 0.67, "Ge 4s": 0.004, "Ge 4p": 0.1}}, "structure": {"cell": {"a": 3.91, "c": 14.681}, "sites": [["Sc", "4e", 0, 0, 0.175], ["Ti", "4c", 0, 0.5, 0], ["Ge", "4e", 0, 0, 0.3689]], "relaxed_in": "r²SCAN", "starting_structure": "a calculated one from the Alexandria database"}, "ground_state": {"method": "r²SCAN", "program": "our DFT code", "energy_above_hull_meV_per_atom": 17, "magnetic_order": "ferromagnetic"}, "notes_on_the_results": {"notes": ["Within 1.5 eV of the Fermi level the density of states, per eV and atom and averaged over about 0.1 eV, is highest (1.03) at +0.50 eV. Within 1.5 eV of the Fermi level it is lowest (0.51) at −1.25 eV.", "The remaining notes are on the crystal's structure and ground state.", "The crystal lies 17 meV per atom above another structure of this formula, one built by analogy with a form of LuTiGe, in space group P4/nmm."]}, "run_times": {"this_property": ["Our DFT code, r²SCAN single point with density of states (6 atoms, 9×9×9 k-mesh, 17×17×17 k-mesh for the density of states, spin-polarised): 22 s on 16 vCPUs (AMD EPYC)."]}}